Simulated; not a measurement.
{"fragment": "CH3", "formula": "CH3", "covered_by": "CH3*, 10 in the cell, or 6.8 a nm²", "face": "θ-CuAl₂(001)", "about": "Part of a network of reactions for the thermal atomic layer deposition of CuAl2 on itself. The slab was cut from the crystal at rev-vdW-DF2's lattice (a = 6.044, c = 4.870 Å), and is 7.1 Å thick, with its lowest 55% of atoms held and Al outermost. In rev-vdW-DF2 it had the lowest surface energy of 29 endings of 9 low-index faces that aren't polar, each in its smallest cell, at chemical potentials midway between those of the film's equilibria with its two neighbouring solids. In rev-vdW-DF2's tests of this slab with Cl, CO and an adatom, a finer k-mesh than the energies' moved an energy of adsorption by up to 0.07 eV (5.8%), a wider cell (where the site was the same) by 0.02 eV (1.8%), and more held layers by 0.10 eV (8.0%), where the percentages are of those energies' mean size. The film is taken to be this form of the crystal, though it may grow in another, or be amorphous.", "method": "Plane-wave PAW DFT in our DFT code. rev-vdW-DF2 made the structures and vibrations, from starts that learned potentials proposed, and r²SCAN+rVV10, optB88-vdW and RPBE are single points on those structures. optB88-vdW is close kin to rev-vdW-DF2, so their agreement shows little. RPBE has no dispersion, so it binds large fragments too weakly, to the slab and to each other. A star marks what is adsorbed. Energies are electronic, with no zero-point energy unless they say so. PET-MAD ran with D3 dispersion. The slab is Al64Cu24, with its lowest 48 atoms held, in a cell of 1.46 nm² by 22.5 Å, with a dipole correction. Its k-mesh is 3×3 for structures and 3×3 for energies, which are extrapolated from a Gaussian smearing of 0.2 eV. Each energy had a search for lower electronic states. rev-vdW-DF2's also tested for a magnet, and the other methods have spin only where it found one. In a bond or a structure the slab's atoms are marked (s) and the layer's (l), and z is from the slab's highest atom under the layer alone. Atoms count as bonded within 1.22 times the sum of their covalent radii plus 0.1 Å, and hollows of different stacking aren't told apart. Wavenumbers are with the slab held still, so by the reduced mass the stretch of a bond to one of its atoms is too low, by up to about half where that atom is much the lighter. The layer is held still too, so the stretch of a heavy atom's bond to one of its light atoms can be several times too low. The layer's copies are spectators, and whatever the equation names is added to them. Every structure has that same count, which stay whole on the slab but are arranged anew, and its energy is taken against the layer alone, as its own search arranged it, which needn't be the lowest way. What is added can squeeze the spectators into the rest of a small cell, which can cost more than on a wide face at this coverage. Only a metal atom that is added, bare or in a complex, may bond to spectators, and not if one of its ligands is their like. Any other bond to one counts as another species, and so as another step. Whether such a layer would form, or last at a process's temperature, isn't tested here.", "the_layer_alone_in_rev-vdW-DF2": {"copies_by_their_bonds": {"C to 1 Al": 10}, "it_rebuilds_the_face": "It moves atoms of the slab by up to about 0.9 Å."}, "known_errors": ["Against 9 binding energies of H, O and small molecules on Ru, Rh and Ir, derived from measurements, the mean absolute error was 0.33 eV (29% of the mean size) in rev-vdW-DF2, 0.49 (43%) in r²SCAN+rVV10, 0.33 (29%) in optB88-vdW and 0.29 (25%) in RPBE. In rev-vdW-DF2, all of them were too strong. RPBE's error is mostly that of NH₃ and two alkanes, which it binds too weakly or not at all. In rev-vdW-DF2, 7 differences between them of over 0.2 eV (0.61 on average) were 25% off, and 100% had the right sign. So rev-vdW-DF2 missed our pass mark (0.2 eV and 25%, with differences under 50% off and 85% right in sign). Trends between faces are barely tested. No measured case had a halogen, a precursor or a large ligand, or was on Mo or a compound.", "That check is of clean faces. Among spectators only two values were checked, water's binding among O on Ru and CO's barrier to burning among O on Rh (with 0.44 of a layer, against the measured 0.5), and the mean absolute error was 0.18 eV (20% of the mean size) in rev-vdW-DF2, 0.33 (37%) in r²SCAN+rVV10, 0.18 (21%) in optB88-vdW and 0.27 (30%) in RPBE. These are too few for a pass.", "A lower arrangement may exist. A fragment that is no step's reactant has seldom had such a start.", "Of 161 random states and tops on covered faces, a search twice as long from another seed found one lower by over 0.1 eV for 29 (18%), by 1.12 eV at most, and only a higher one for 25. It found one for 1 of the 2 that had none.", "In 14 random cases with no spin in the narrower cells, VASP's r²SCAN+rVV10 gave the saddles' heights over their two ends within 0.008 eV of this program's on average (1.0% of their mean size), and 0.04 eV at worst."], "search": "The learned potential PET-MAD relaxed 64 starts, and then 32 changes to the lowest. Some were set aside, as a spectator rose out of contact with the slab (7 starts); a spectator broke up (3 starts). Another learned potential relaxed the lowest again. DFT relaxed 5 of the proposed structures.", "reaction": "CH3(g) → CH3*", "its_energy_eV": {"covered": {"rev-vdW-DF2": -1.77, "r²SCAN+rVV10": -1.73, "optB88-vdW": -1.76, "RPBE": -1.01, "range": "0.76 eV, 48% of their mean size (0.04 eV without RPBE)", "signs": "agree"}, "clean": {"rev-vdW-DF2": -2.27, "r²SCAN+rVV10": -2.11, "optB88-vdW": -2.3, "RPBE": -1.95}}, "rise_from_the_clean_face_eV": {"rev-vdW-DF2": 0.5, "r²SCAN+rVV10": 0.37, "optB88-vdW": 0.53, "RPBE": 0.93, "range": "0.56 eV, 96% of their mean size (0.16 eV without RPBE)", "signs": "agree"}, "in_rev-vdW-DF2": {"bonded": "C to 1 Al", "bonded_on_the_clean_face": "C to 1 Al", "bonds_to_the_slab_Å": {"C1–Al(s)": [2.0]}, "own_bonds_Å": {"C1–H2": 1.1, "C1–H3": 1.09, "C1–H4": 1.1}, "bader_charge_e": -0.67, "bader_charges_e": {"C1": -0.67, "H2": 0.0, "H3": 0.0, "H4": -0.0}, "work_function_eV": {"the_layer_alone": 4.59, "with_it": 4.57}, "to_the_nearest_spectators_Å": ["H3–H(l) 2.07", "H4–H(l) 2.12", "H3–H(l) 2.24"], "structure_Å": "C1 0.00 0.00 1.88; H2 0.90 -0.35 2.41; H3 -0.18 1.05 2.15; H4 -0.86 -0.59 2.24; Al(s) 0.10 -0.24 -0.10; H(l) 1.01 2.63 1.54; H(l) -0.38 -2.63 2.57; H(l) -1.98 2.38 2.28"}, "notes_on_the_results": {"doubts": ["CH3*, with the layer, moves an atom of the slab by about 0.9 Å, so it doesn't simply lie on the face as that was cut."]}, "run_times": ["a search for a fragment's layers with the learned potential PET-MAD (168 atoms): 4,429 s on 16 vCPUs (AMD EPYC).", "anneals by molecular dynamics, and relaxations with a learned potential, and not DFT (128 atoms): 102 s on one shared H100.", "relaxations with a learned potential, and not DFT, 2 runs (128 to 132 atoms): 1 s each on one shared H100.", "rev-vdW-DF2 relaxation of a slab in our DFT code, 10 runs (128 to 132 atoms): 74 to 410 s each on 16 vCPUs (AMD EPYC, Intel Xeon).", "rev-vdW-DF2 single point on a slab in our DFT code, with a search for lower electronic states, 3 runs (128 to 132 atoms): 64 to 496 s each on 16 vCPUs (AMD EPYC, Intel Xeon).", "a search for a fragment's poses with the learned potential PET-MAD (92 atoms): 115 s on 16 vCPUs (AMD EPYC).", "a search for a fragment's poses among spectators with the learned potential PET-MAD (132 atoms): 479 s on 16 vCPUs (Intel Xeon).", "r²SCAN+rVV10 single point on a slab in our DFT code, with a search for lower electronic states, 2 runs (128 to 132 atoms): 112 to 490 s each on 16 vCPUs (AMD EPYC, Intel Xeon).", "optB88-vdW single point on a slab in our DFT code, with a search for lower electronic states, 2 runs (128 to 132 atoms): 48 to 55 s each on 16 vCPUs (AMD EPYC, Intel Xeon).", "RPBE single point on a slab in our DFT code, with a search for lower electronic states, 2 runs (128 to 132 atoms): 34 to 50 s each on 16 vCPUs (AMD EPYC, Intel Xeon).", "rev-vdW-DF2 force constants of an adsorbate by finite differences in our DFT code (132 atoms): 1,262 s on 16 vCPUs (Intel Xeon)."]}